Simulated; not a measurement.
{"formula": "SrAg10Ga2", "space_group": "Fmmm", "property": "optical response and colour of a metal", "method": {"name": "r²SCAN", "program": "dft", "known_error": "In our tests on 21 metals, its reflectance near 633 nm missed the measured one by 4 percentage points in the median, but by 19 to 28 in copper, TiN and AuAl₂, and in an earlier test by 38 in VN."}, "notes": ["The spectrum is that of independent particles, without local fields or spin–orbit coupling. The free electrons' damping isn't calculated, but taken as 0.1 eV. The transitions between bands are smeared by 0.1 eV, and their lifetimes, which would smooth peaks and dips, are left out.", "A reflectance is a flat surface's at normal incidence, and the colour is that of its mirror reflection in daylight. They and ε are means over polarisations. The film is free-standing and has that mean ε, and the sunlight is AM1.5G. The sphere is far smaller than the wavelength, and a value for a range is a mean over photon energy.", "r²SCAN puts the filled d bands of Ag too high, so any transitions from them begin too low, in a true metal by some tenths of an eV.", "The lowest plasmon is taken as the first energy at which ε₁ rises through zero with an ε₂ under 2, or under 5 if that zero is sharp. The strongest peak of energy loss can lie far higher."], "structure": {"cell": {"a": 5.372, "b": 13.314, "c": 13.692}, "sites": [["Sr", "4a", 0, 0, 0], ["Ag", "8e", 0.25, 0.25, 0], ["Ag", "16m", 0, 0.1089, 0.3861], ["Ag", "16m", 0, 0.1755, 0.177], ["Ga", "8d", 0.25, 0, 0.25]], "relaxed_in": "r²SCAN", "starting_structure": "a calculated one from the Alexandria database"}, "values": {"unscreened_plasma_energy_of_free_electrons_eV": 5.46, "least_unscreened_plasma_energy_over_polarisations_eV": 4.84, "polarisation_of_plasmon_and_onset": "along a", "lowest_plasmon_eV": 7.3, "interband_onset_eV": null, "reflectance_percent": {"450 nm": 72, "550 nm": 79, "633 nm": 81, "650 nm": 82}, "permittivity_at_633_nm": {"ε1": -19, "ε2": 11}, "interband_ε2": {"0.5 eV": 108, "0.75 eV": 78, "1 eV": 52, "1.25 eV": 28, "1.5 eV": 22, "2 eV": 9.7, "3 eV": 4.6, "5 eV": 4.0}, "plasmonic_quality_−ε1/ε2_at_633_nm": 1.8, "colour_CIELAB": {"L*": 91, "a*": 0, "b*": 5, "C*": 5}, "sunlight_absorbed_by_an_opaque_piece_percent": 21, "daylight_through_a_10_nm_film_percent": 35, "width_of_hyperbolic_range_eV": 0.0, "absorption_of_a_small_sphere_in_water_um2_per_um3": {"400 to 700 nm": 22, "700 to 1350 nm": 2.4}, "mean_interband_ε2_from_800_to_2500_nm": 54}, "ground_state": {"method": "r²SCAN", "program": "dft", "energy_above_hull_meV_per_atom": 44, "magnetic_order": "none"}, "notes_on_the_results": {"notes": ["The free electrons' plasma energy is 5.46 eV (5.9 along a, 5.5 along b and 4.8 along c). The plasmon is given for light polarised along a, where the crystal conducts best. With the transitions between bands, the lowest plasmon lies at 7.30 eV, where that polarisation's ε₁ rises through zero and ε₂, with the free electrons' part, is 1.8. By axis, the lowest plasmons are: 7.30 eV along a, none under 8 eV (a zero at 7.84 eV is too damped) along b and none under 8 eV (a zero at 7.23 eV is too damped) along c.", "Up to 8 eV, the mean ε₂ of the transitions between bands has a local peak of 4.3 at 4.4 eV. For light polarised along a, the ε₂ of the transitions between bands is already over 1 at 0.3 eV, the lowest energy that is looked at, so no onset is given. A clear window, in which it stays under 1 just above the plasmon, is looked for only where the plasmon lies under 5 eV.", "At 633 nm, by axis, ε is −20 + 8.2i along a, −19 + 9.7i along b and −16 + 14i along c. Depending on the polarisation, it reflects 85% along a, 83% along b and 75% along c, a contrast of 10 points.", "Between 0.5 and 5 eV, a small sphere of it in water absorbs with its most prominent peak at 3.51 eV, where its cross-section for each volume is 123 μm² per μm³ and ε is −3.2 + 2.5i for the polarisation that absorbs most. The sphere's plasmon needs ε₁ near −3.5 and a small ε₂.", "From 7.24 eV to 7.83 eV, ε₁ is negative for one polarisation and positive for another. But to count as hyperbolic it has to be larger in size than ε₂ in both, and no such range is 0.05 eV wide. Within that stretch it comes nearest at 7.44 eV, where ε is 0.11 + 1.8i along a, −0.15 + 2.3i along b and 0.14 + 2.0i along c."]}, "run_times": {"this_property": ["r²SCAN single point with independent-particle optics (13 atoms, 256 k-points, 128-point k-mesh for the optics, 192 bands, k·p interpolation between the k-points): 3.1 min on 4 vCPUs (AMD EPYC)."]}}